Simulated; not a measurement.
{"fragment": "CpH", "formula": "C5H6", "abbreviations": {"CpH": "cyclopentadiene, C5H6"}, "face": "RuAl(100)", "about": "Part of a network of reactions for the thermal atomic layer deposition of RuAl on itself. The slab was cut from the crystal at rev-vdW-DF2's lattice (a = 2.993 Å), and is 8.8 Å thick, with its lowest 57% of atoms held and Al outermost. In rev-vdW-DF2 it had the lowest surface energy of 8 endings of 5 low-index faces that aren't polar, each in its smallest cell, at chemical potentials midway between those of the film's equilibria with its two neighbouring solids. In rev-vdW-DF2's tests of this slab with Cl, CO and an adatom, a finer k-mesh than the energies' moved an energy of adsorption by up to 0.02 eV (0.9%), a wider cell (where the site was the same) by 0.02 eV (0.9%), and more held layers by 0.02 eV (1.2%), where the percentages are of those energies' mean size.", "method": "Plane-wave PAW DFT. rev-vdW-DF2 made the structures and vibrations, from starts that learned potentials proposed, and r²SCAN+rVV10, optB88-vdW and RPBE are single points on those structures. optB88-vdW is close kin to rev-vdW-DF2, so their agreement shows little, and RPBE has no dispersion, so it binds large fragments too weakly. A star marks what is adsorbed. Each fragment is alone in its cell on a clean face, where a film that grows is crowded and rough. Energies are electronic, with no zero-point energy unless they say so. The slab is Al48Ru36, with its lowest 48 atoms held, in a cell of 1.07 nm² by 25 Å, with a dipole correction. Its k-mesh is 2×2 shifted for structures and 3×3 for energies, which are extrapolated from a Gaussian smearing of 0.2 eV. Each energy had a search for lower electronic states. rev-vdW-DF2's also tested for a magnet, and the other methods have spin only where it found one. Free molecules and solids were relaxed in rev-vdW-DF2 too, in cells and meshes of their own, and each method has one cutoff for them and the slab. Atoms count as bonded within 1.22 times the sum of their covalent radii plus 0.1 Å, and hollows of different stacking aren't told apart. Wavenumbers are with the slab held still, so by the reduced mass the stretch of a bond to one of its atoms is too low, by up to about half where that atom is much the lighter.", "search": "The learned potential PET-MAD relaxed 112 starts, which were made by docking it at random sites. It then tried 96 changes to the lowest. Another learned potential relaxed 144 more starts. DFT relaxed 3 of the proposed structures.", "known_errors": ["Against 9 binding energies of H, O and small molecules on Ru, Rh and Ir, derived from measurements, the mean absolute error was 0.33 eV (29% of the mean size) in rev-vdW-DF2, 0.49 (43%) in r²SCAN+rVV10, 0.33 (29%) in optB88-vdW and 0.29 (25%) in RPBE. In rev-vdW-DF2, all of them were too strong. RPBE's error is mostly that of NH₃ and two alkanes, which it binds too weakly or not at all. In rev-vdW-DF2, 7 differences between them of over 0.2 eV (0.61 on average) were 25% off, and 100% had the right sign. So rev-vdW-DF2 missed our pass mark (0.2 eV and 25%, with differences under 50% off and 85% right in sign). Trends between faces are barely tested. No measured case had a halogen, a precursor or a large ligand, or was on Mo or a compound.", "A random 75 early fragments were searched again, about three times as hard and from another seed. In rev-vdW-DF2 that found a state over 0.1 eV lower (3% of a mean formation energy) in 6 of them, by at most 0.8 eV. The larger ones among them had had about 50 to 65 starts on PET-MAD, where later ones have 112."], "adsorption_energy_eV": {"reaction": "CpH(g) → CpH*", "rev-vdW-DF2": -1.52, "r²SCAN+rVV10": -1.43, "optB88-vdW": -1.57, "RPBE": -0.61, "range": "0.96 eV, 75% of their mean size (0.14 eV without RPBE)", "signs": "agree"}, "formation_energy_eV": {"reaction": "5 CH4(g) → CpH* + 7 H2(g)", "rev-vdW-DF2": 4.48, "r²SCAN+rVV10": 5.33, "optB88-vdW": 4.4, "RPBE": 5.89, "range": "1.49 eV, 30% of their mean size (0.93 eV without RPBE)", "signs": "agree"}, "desorption": {"about": "Whole, by detailed balance with an ideal gas, assuming that every collision sticks with no barrier, on 15 sites a nm². It may react sooner. The adsorbate's atoms vibrate harmonically on a rigid slab, with imaginary modes and those under 50 cm⁻¹ raised to that, which understates the entropy of what is loosely bound.", "°C": [200, 300, 400], "rev-vdW-DF2_zero_point_change_on_adsorbing_eV": 0.0, "free_energy_of_adsorption_at_10_Pa_eV": {"rev-vdW-DF2": [-0.16, 0.12, 0.4], "r²SCAN+rVV10": [-0.08, 0.2, 0.48], "optB88-vdW": [-0.22, 0.06, 0.34], "RPBE": [0.74, 1.02, 1.3]}, "log10_rate_constant_per_s": {"rev-vdW-DF2": [2.3, 5.0, 6.9], "r²SCAN+rVV10": [3.2, 5.7, 7.5], "optB88-vdW": [1.6, 4.5, 6.5], "RPBE": [11.9, 13.0, 13.7], "range": [10.3, 8.5, 7.2], "range_without_RPBE": [1.6, 1.2, 1.0]}}, "in_rev-vdW-DF2": {"bonded": "C to 1 Al (×4)", "bonds_to_the_slab_Å": {"C1–Al(s)": [2.52], "C3–Al(s)": [2.52], "C5–Al(s)": [2.12], "C10–Al(s)": [2.11]}, "own_bonds_Å": {"C1–C3": 1.38, "C3–C5": 1.49, "C5–C7": 1.55, "C1–C10": 1.49, "C7–C10": 1.55}, "bader_charge_e": -1.54, "bader_charges_e": {"C1": -0.19, "C3": -0.19, "C5": -0.52, "C7": 0.04, "C10": -0.52}, "work_function_eV": {"clean": 3.36, "with_it": 3.45}, "largest_move_of_a_slab_atom_Å": 0.28, "wavenumbers_cm-1": "109 113 165 249 305 316 443 553 656 739 766 810 854 866 882 955 970 988 993 1058 1069 1151 1232 1236 1318 1447 1481 2597 2882 2943 2946 3071 3091", "poses_and_their_eV_above_it_on_the_structures_mesh": [["C to 1 Al (×4)", 0.0], ["C to 1 Al (×2)", 0.19], ["C to 1 Al (×4)", 0.64]], "structure_Å": "C1 0.00 0.00 2.41; H2 0.75 0.77 2.57; C3 0.26 -1.35 2.41; H4 1.25 -1.78 2.57; C5 -0.97 -2.16 2.23; H6 -1.01 -3.02 2.91; C7 -2.07 -1.11 2.51; H8 -2.42 -1.18 3.56; H9 -3.04 -1.30 1.95; C10 -1.45 0.29 2.23; H11 -1.81 1.07 2.92; Al(s) 0.76 -0.55 0.07; Al(s) -0.93 -2.92 0.25; Al(s) -1.71 1.00 0.25"}, "run_times": ["a search for a fragment's poses with the learned potential PET-MAD (95 atoms): 532 s on 16 vCPUs (AMD EPYC).", "relaxations with a learned potential, and not DFT (95 atoms): 15 s on one shared H100.", "rev-vdW-DF2 relaxation of a slab, 4 runs (84 to 95 atoms): 28 to 111 s each on 16 vCPUs (AMD EPYC).", "rev-vdW-DF2 single point on a slab, with a search for lower electronic states, 3 runs (84 to 95 atoms): 19 to 294 s each on 16 vCPUs (AMD EPYC).", "r²SCAN+rVV10 single point on a slab, with a search for lower electronic states, 2 runs (84 to 95 atoms): 89 to 167 s each on 16 vCPUs (AMD EPYC).", "optB88-vdW single point on a slab, with a search for lower electronic states, 2 runs (84 to 95 atoms): 42 to 61 s each on 16 vCPUs (AMD EPYC).", "RPBE single point on a slab, with a search for lower electronic states, 2 runs (84 to 95 atoms): 21 to 34 s each on 16 vCPUs (AMD EPYC).", "rev-vdW-DF2 force constants of an adsorbate by finite differences in the DFT code, 2 runs (95 atoms): 514 to 618 s each on 16 vCPUs (AMD EPYC)."]}